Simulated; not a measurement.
{"property": "core-level binding energies and their shifts (XPS)", "surface": "bare Ag(111)", "species": "What this step leaves on the surface.", "step": "Dissociative adsorption, on bare Ag(111): TiCl₄ dissociates at its bond to Cl", "equation": "TiCl₄ → TiCl₃* + Cl*", "notation": "A star marks what is bound to the surface.", "molecules": ["TiCl₄, titanium tetrachloride"], "structure_from": "r²SCAN+rVV10 in our DFT code relaxed it, after a search with a learned potential. In that functional the step's energy is -0.57 eV, where a negative one is downhill. That doesn't show that the step occurs, and the product may have lower forms.", "series": ["Core levels after a step on several surfaces: TiCl₄ dissociates at its bond to Cl, changing the surface", "Core levels after a step on bare Ag(111): TiL₄ dissociates at its bond to L, changing the ligand L"], "slab": "The slab was cut from the bulk crystal, with 4 atomic layers. The lowest 2 are held at the bulk's places. Here its cell has 64 Ag, Ti and 4 Cl in all, on 1.15 nm², which makes 0.87 of the added species per nm².", "definition": "A binding energy is the energy that takes one electron out of that atom's core shell, with the other electrons relaxed and the nuclei held, as in the main line of an X-ray photoelectron spectrum (XPS). It counts from the Fermi level. For a shift from a gas, the clean face's work function is added. A shift is this line less the other, so that a positive one is a higher binding energy. Its initial-state part is the change in the depth of the shell's Kohn–Sham level without a hole, and its final-state part is the rest, which is negative where the hole is better screened. Satellites, multiplets and vibrations are left out.", "method": "Plane-wave PAW DFT in VASP 6.6.1, in r²SCAN, RPBE and PBEsol, all on that one structure, with a cutoff of 450 eV, real-space projectors, Gaussian smearing of 0.15 eV, a shifted 4×4 mesh, and the Coulomb kernel cut off across the vacuum. The PAW files are Ag, Ti_sv and Cl_GW. Each energy is the difference of two self-consistent total energies, with and without the hole (ΔSCF). The hole is spherical and has no spin, and the rest of the core is frozen. The runs have no spin. The electron goes to the Fermi level. Our own classical correction, for a charge and its mirror image with the calculated dipole, takes out the repulsion of the hole's periodic images. Charges are Bader's, from critic2, and count the hole's own. They're only a rough guide to a shift, since a hole makes its atom's basin swell, and the border between two atoms of one element moves easily. So a species' gain of Bader electrons overstates what the hole draws from the slab, most of all where its atom is bonded to the surface. A bond here is a distance within about 0.4 Å of the sum of two covalent radii.", "scale": "The calculation gives only differences, so each functional is made to match one measured line of each element, which no shift depends on: Ti 2p3/2 at 453.8 eV from the Fermi level in titanium (as given by the X-Ray Data Booklet); Cl 2p3/2 at 207.39 eV in HCl gas (as given by Beach, 1985); Ag 3d5/2 at 368.3 eV from the Fermi level in silver (as given by the X-Ray Data Booklet).", "known_errors": "Our lab check was on faces of metals, clean and with atoms or small molecules. r²SCAN missed 19 measured shifts of the substrate's own top atoms by 0.07 eV on average, or 20% of their mean size (RPBE by 0.06 eV and PBEsol by 0.06 eV), and by 0.1 at most, and had the right sign in 15 of the 15 of 0.2 eV or more. It missed 34 binding energies by 0.20 eV on average, or 0.05% (RPBE by 0.26 eV and PBEsol by 0.27 eV), and by 0.7 at most. In a change of those from one species or surface to another it missed by 0.29 eV, or 23% of the changes' mean size. That met our own marks. It had no case like this one, with such a species on this sort of substrate, so these values' errors may be larger. A transition metal's own line in a compound is less sure: r²SCAN missed 6 measured shifts of Ti, Cr, Fe and Co between gases by 0.45 eV on average, or 18% (HSE06 by 0.30 eV). The scale of Ti is set in a metallic crystal, and carries over to other materials less well. On such scales r²SCAN's binding energies of gases were off from measurements by -0.1 to +0.1 eV for Sn, -1.2 to -0.3 eV for Ti, -1.1 to -0.3 eV for Cr, +0.3 to +0.4 eV for Fe and +0.2 to +0.9 eV for Co (at most 0.3%), and no other element was tested. A distance between such a line and another element's has that error too, and shifts between like compounds should be surer. On the molecules by which we chose the PAW files, r²SCAN's shifts differed on average from those of all-electron PySCF, whose whole core relaxes, by 0.09 eV for Ti (3%; 3 molecules; 0.10 eV in the final-state part alone), 0.09 eV for Cl (3%; 7 molecules; 0.03 eV in the final-state part alone) and 0.03 eV for Ag (5%; 3 molecules; 0.08 eV in the final-state part alone). In tests on Al, Cu or Ru, a line moved by 0.02 eV on average and 0.07 at most with the holes twice as far apart, at the same coverage (6 holes, in PBEsol); by 0.01 eV on average and 0.02 at most with a finer k-mesh (6 holes, in PBEsol); by 0.04 eV on average and 0.14 at most with a cutoff of 600 eV and exact projectors (6 holes, in r²SCAN). At the top of a tall species the holes' distance moved one by 0.11 eV. No thicker slab of a metal was tested. No shift of a surface species from a free molecule was checked against measurements, and such a one also has the error of the face's vacuum level. The lines are for this coverage, and include the field of the species in the other cells. In three PBEsol tests outside metals, a quarter of the coverage moved a line by 0.14 to 0.37 eV, or 14 to 27% of the species' change to the vacuum level. A line also depends on its structure: bonds 0.02 Å shorter moved one molecule's Hf 4f by 0.22 eV.", "substrate": {"about": "Its own lines are of a hole in a supercell of 64 atoms of the bulk crystal, at the slab's calculated lattice. The scales' crystals have lattices of their own, so even a pure metal's line can differ a little from the one that sets its scale.", "binding_energy_eV": {"Ag 3d5/2": {"r²SCAN": 368.31, "RPBE": 368.31, "PBEsol": 368.31}}, "clean_face's_work_function_eV": {"r²SCAN": 4.43, "RPBE": 4.24, "PBEsol": 4.59}, "work_function_with_the_species_in_r²SCAN_eV": 4.92}, "lines": [{"line": "Ti 2p3/2", "atom": "Ti1", "which_is": "Ti in Cl3Ti, bonded to 3 Cl, and to 3 Ag of the surface", "atoms_like_it_with_itself": 1, "bond_lengths_ang": {"Cl": [2.19, 2.21, 2.22], "surface Ag": [2.7, 3.12, 3.27]}, "height_over_the_clean_face's_outermost_heavy_atom_ang": 2.4, "doubt": "So cases with and without spin compare poorly.", "binding_energy_eV": {"RPBE": 455.21, "PBEsol": 455.23}, "shifts": [{"from": "free TiCl4's Ti bonded to 4 Cl", "eV": {"RPBE": -5.14, "PBEsol": -4.73}, "initial-state_part_in_r²SCAN_eV": -1.33, "final-state_part_in_r²SCAN_eV": -3.88}], "in_r²SCAN": {"bader_charge_without_and_with_the_hole_e": [1.74, 1.38], "species'_gain_of_bader_electrons_with_the_hole": 1.23, "correction_for_the_hole's_images_already_included_eV": 0.0}}, {"line": "Cl 2p3/2", "atom": "Cl2", "which_is": "Cl, bonded to 3 Ag of the surface", "atoms_like_it_with_itself": 1, "bond_lengths_ang": {"surface Ag": [2.59, 2.65, 2.65]}, "height_over_the_clean_face's_outermost_heavy_atom_ang": 2.0, "binding_energy_eV": {"r²SCAN": 197.65, "RPBE": 197.69, "PBEsol": 197.69}, "shifts": [{"from": "free TiCl4's Cl bonded to Ti", "eV": {"r²SCAN": -3.94, "RPBE": -3.98, "PBEsol": -3.75}, "initial-state_part_in_r²SCAN_eV": -1.32, "final-state_part_in_r²SCAN_eV": -2.62}], "in_r²SCAN": {"bader_charge_without_and_with_the_hole_e": [-0.56, -0.01], "species'_gain_of_bader_electrons_with_the_hole": 0.54, "correction_for_the_hole's_images_already_included_eV": -0.01}}, {"line": "Cl 2p3/2", "atom": "Cl3", "which_is": "Cl in Cl3Ti, bonded to Ti", "atoms_like_it_with_itself": 3, "bond_lengths_ang": {"Ti": [2.21]}, "height_over_the_clean_face's_outermost_heavy_atom_ang": 3.0, "binding_energy_eV": {"r²SCAN": 198.8, "RPBE": 198.78, "PBEsol": 198.77}, "shifts": [{"from": "free TiCl4's Cl bonded to Ti", "eV": {"r²SCAN": -2.8, "RPBE": -2.88, "PBEsol": -2.67}, "initial-state_part_in_r²SCAN_eV": -0.41, "final-state_part_in_r²SCAN_eV": -2.39}], "in_r²SCAN": {"bader_charge_without_and_with_the_hole_e": [-0.56, 0.0], "species'_gain_of_bader_electrons_with_the_hole": 0.68, "range_of_the_like_atoms'_initial-state_shifts_from_this_one_eV": [-0.22, 0.05], "correction_for_the_hole's_images_already_included_eV": -0.02}}, {"line": "Ag 3d5/2", "atom": "Ag4", "which_is": "surface Ag bonded to 9 Ag, and to Cl of the species", "atoms_like_it_with_itself": 3, "bond_lengths_ang": {"Ag": "2.84 to 3.01", "species Cl": [2.65]}, "height_over_the_clean_face's_outermost_heavy_atom_ang": 0.0, "binding_energy_eV": {"r²SCAN": 368.09, "RPBE": 368.1, "PBEsol": 368.1}, "shifts": [{"from": "the substrate's own line", "eV": {"r²SCAN": -0.22, "RPBE": -0.21, "PBEsol": -0.22}, "initial-state_part_in_r²SCAN_eV": -0.38, "final-state_part_in_r²SCAN_eV": 0.16}], "in_r²SCAN": {"bader_charge_without_and_with_the_hole_e": [0.13, 0.56], "range_of_the_like_atoms'_initial-state_shifts_from_this_one_eV": [0.0, 0.07], "correction_for_the_hole's_images_already_included_eV": 0.0}}, {"line": "Ag 3d5/2", "atom": "Ag5", "which_is": "surface Ag bonded to 9 Ag, and to Ti of the species", "atoms_like_it_with_itself": 2, "bond_lengths_ang": {"Ag": "2.85 to 2.92", "species Ti": [3.27]}, "height_over_the_clean_face's_outermost_heavy_atom_ang": 0.0, "binding_energy_eV": {"r²SCAN": 368.19, "RPBE": 368.2, "PBEsol": 368.19}, "shifts": [{"from": "the substrate's own line", "eV": {"r²SCAN": -0.13, "RPBE": -0.12, "PBEsol": -0.12}, "initial-state_part_in_r²SCAN_eV": -0.2, "final-state_part_in_r²SCAN_eV": 0.07}], "in_r²SCAN": {"bader_charge_without_and_with_the_hole_e": [0.02, 0.44], "range_of_the_like_atoms'_initial-state_shifts_from_this_one_eV": [0.0, 0.08], "correction_for_the_hole's_images_already_included_eV": 0.0}}, {"line": "Ag 3d5/2", "atom": "Ag6", "which_is": "surface Ag bonded to 9 Ag, and to Ti of the species", "atoms_like_it_with_itself": 1, "bond_lengths_ang": {"Ag": "2.83 to 2.92", "species Ti": [2.7]}, "height_over_the_clean_face's_outermost_heavy_atom_ang": -0.1, "binding_energy_eV": {"r²SCAN": 368.39, "RPBE": 368.4, "PBEsol": 368.4}, "shifts": [{"from": "the substrate's own line", "eV": {"r²SCAN": 0.08, "RPBE": 0.09, "PBEsol": 0.09}, "initial-state_part_in_r²SCAN_eV": 0.26, "final-state_part_in_r²SCAN_eV": -0.18}], "in_r²SCAN": {"bader_charge_without_and_with_the_hole_e": [-0.23, 0.15], "correction_for_the_hole's_images_already_included_eV": 0.0}}], "agreement_of_the_functionals": {"shifts_whose_sign_they_agree_on": 5, "shifts_whose_sign_they_disagree_on": 0, "other_shifts_within_0.1_eV_of_zero_in_one_or_more": 1, "their_mean_span": "0.16 eV, or 8% of the shifts' mean size"}, "clean_face's_top_atoms'_binding_energies_in_r²SCAN_eV": ["Ag bonded to 9 Ag, 0.0 Å deep: 368.14", "Ag bonded to 12 Ag, 2.3 Å deep: 368.39"], "structure": {"about": "In Å, with z along the outward normal. The atoms with lines are numbered, and the rest of the species and the slab's nearest atoms follow.", "cell_ang": [[11.53, 0.0, 0.0], [-5.765, 9.985, 0.0], [0.0, 0.0, 21.0]], "atoms": ["Ti1 0.00 0.00 0.00", "Cl2 -3.18 2.73 -0.45", "Cl3 -1.93 -0.94 0.51", "Ag4 -3.08 0.95 -2.42", "Ag5 -1.63 -1.50 -2.40", "Ag6 -0.16 0.97 -2.51", "Cl 0.34 1.97 0.89", "Cl 1.68 -1.37 0.45", "Ag -4.61 3.54 -2.44", "Ag -1.59 3.51 -2.42", "Ag 1.25 1.84 -4.82", "Ag -3.07 -0.65 -4.77", "Ag -1.64 1.83 -4.78", "Ag -0.20 -0.68 -4.82", "Ag -0.22 -3.97 -2.46", "Ag 1.25 -1.50 -2.43", "Ag 2.68 1.00 -2.43", "Ag -4.54 -1.51 -2.46", "Ag -3.09 -3.99 -2.45", "Ag 1.25 3.49 -2.44", "Ag -4.52 1.83 -4.78", "Ag -1.65 -3.15 -4.79", "Ag -5.99 0.99 -2.47"]}, "run_times": ["the ground state of a slab in VASP, in PBEsol and then RPBE and then r²SCAN (69 atoms): 1,880 s on 16 vCPUs (Intel Xeon).", "a core hole of a slab in VASP, in PBEsol and then RPBE and then r²SCAN, 6 runs (69 atoms): 1,787 to 4,390 s each on 16 vCPUs (AMD EPYC, Intel Xeon)."]}